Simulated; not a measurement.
{"formula": "BiTi2TaO8", "space_group": "C2/m", "property": "effective masses", "method": {"name": "r²SCAN without spin–orbit coupling or phonons, as the bare bands' conductivity masses, averaged over each edge's carriers at 300 K", "program": "The DFT code and BoltzTraP2 26.3.1", "known_error": "In our tests against HSE06 with spin–orbit coupling, r²SCAN's mean masses were 8% off for the electrons of 12 semiconductors and 13% off for the holes of nine, which were mostly too light."}, "notes": ["A carrier's mass is the harmonic mean over directions.", "The distance to the next band is the least at one k-point, among the states within 0.1 eV of the edge.", "Spin–orbit coupling on its heavy atoms can change the masses markedly.", "Coordinates of k are in the reciprocal axes of the conventional cell."], "values": {"electron_mass_mₑ": 2.7, "electron_masses_by_direction_mₑ": {"along b": 2.2, "at 14° from a": 2.8, "at 14° from the normal to the ab plane": 3.2}, "electron_density_of_states_mass_mₑ": 3.6, "effective_density_of_conduction_states_at_300_K_per_cm3": 1.7e+20, "conduction_bottom_at": "zone-boundary point k = (0, 0, 0.5)", "distance_to_the_next_conduction_band_eV": 0.07, "hole_mass_mₑ": 0.71, "hole_masses_by_direction_mₑ": {"at 11° from c": 0.37, "at 11° from the normal to the bc plane": 0.77, "along b": 4.5}, "hole_density_of_states_mass_mₑ": 1.6, "effective_density_of_valence_states_at_300_K_per_cm3": 5e+19, "valence_top_at": "near k = (0.53, 0.02, −0.53)", "distance_to_the_next_valence_band_eV": 0.79}, "structure": {"cell": {"a": 7.212, "b": 6.452, "c": 6.64, "beta": 96.25}, "sites": [["Bi", "2a", 0, 0, 0], ["Ti", "4i", 0.4474, 0, 0.7638], ["Ta", "2c", 0, 0, 0.5], ["O", "4i", 0.2749, 0, 0.5401], ["O", "4i", 0.3258, 0, 0.9872], ["O", "8j", -0.0022, 0.2131, 0.2819]], "relaxed_in": "r²SCAN", "starting_structure": "a calculated one from the Alexandria database"}, "ground_state": {"method": "r²SCAN", "program": "dft", "energy_above_hull_meV_per_atom": 114, "magnetic_order": "none"}, "notes_on_the_results": {"notes": ["The remaining notes are on the crystal's structure and ground state.", "Without spin–orbit coupling, a wide gap in r²SCAN of an oxide of Bi is typically within about 10% of the measured edge of absorption."]}, "run_times": {"this_property": ["r²SCAN single point with band energies, 5 runs (12 atoms, 64 k-points): from 7 s (bands at 285 k-points) to 13 s (bands at 320 k-points) on 16 vCPUs (AMD EPYC), summing to 46 s.", "r²SCAN single point with band energies (12 atoms, 64 k-points, bands at 1 k-point): 8 s on 4 vCPUs (AMD EPYC).", "BoltzTraP2, band interpolation and Boltzmann transport (12 atoms, 4 bands, 614 irreducible k-points): 7 s on 4 vCPUs (AMD EPYC).", "Together these used 13 vCPU-minutes."]}}